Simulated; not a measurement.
{"formula": "SnPO3F", "space_group": "P2_1/c", "property": "point defect", "of": {"defect": "Cl on O's site", "site": ["O", "4e", 0.2401, 0.5752, 0.9829]}, "method": {"name": "r²SCAN+rVV10 supercell at one k-point, searched from several starting structures in PBEsol, corrected for its size, and set against HSE06's band edges", "program": "VASP 6.6.1, with our DFT code for the band edges and the permittivity, and pydefect 0.10.1 for the correction", "known_error": "Twenty donors' levels were 0.15 eV from measured ones on average, but the seven deeper than 0.1 eV were 0.4 off and the worst 1.4; formation energies were 0.5 eV off for Schottky and Frenkel pairs, nearly all in halides, and a like calculation of neutral oxygen vacancies was 0.8 eV off."}, "notes": ["The remaining notes are on the crystal's structure and ground state.", "The gap in r²SCAN+rVV10 is typically 20 to 30% too narrow, by our tests."], "caution": "Some of these results are doubtful; see the notes after them.", "structure": {"cell": {"a": 4.623, "b": 12.443, "c": 6.099, "beta": 98.1}, "sites": [["Sn", "4e", 0.0289, 0.1249, 0.2655], ["P", "4e", 0.4029, 0.6483, 0.8419], ["O", "4e", 0.2132, 0.7302, 0.7071], ["O", "4e", 0.2401, 0.5752, 0.9829], ["O", "4e", 0.3138, 0.1948, 0.5387], ["F", "4e", 0.4998, 0.5718, 0.6614]], "relaxed_in": "r²SCAN+rVV10", "starting_structure": "a calculated one from the Materials Project"}, "values": {"host_band_gap_eV": 4.45, "stable_charges": [1, -1], "transition_levels": [{"charges": "+1/-1", "above_valence_band_eV": 2.64, "below_conduction_band_eV": 1.81}], "formation_energy_with_fermi_level_at_valence_band_top_eV": {"+1": -0.49, "0": 2.67, "-1": 4.79}, "formation_energy_with_fermi_level_in_mid_gap_eV": 1.74, "growth_for_these_energies": {"favours_the_defect": "most", "chemical_potentials_from_elements_at_0_K_eV": {"Cl": -1.58, "O": -3.22}, "in_equilibrium_with": ["elemental P", "solid SnP₂O₆F₂ from OQMD", "solid SnCl₂ from the Materials Project", "solid SnClF from the Materials Project"]}}, "ground_state": {"method": "r²SCAN+rVV10", "program": "our DFT code", "energy_above_hull_meV_per_atom": 0, "magnetic_order": "none"}, "notes_on_the_results": {"notes": ["Charges from +1 to −1 were calculated, in a supercell of 96 atoms whose images lie 10.3 Å apart. There, at one mean-value k-point, away from Γ, VASP relaxed twelve defect structures with PBEsol, and then, with r²SCAN+rVV10, the best at each charge that the defect held. A relaxation stops, often at its first step in the second functional, once it is predicted to gain under 4 meV more in the first or 8 meV in the second, and that gain is counted. One that runs out of steps may have up to 50 meV left. The size correction (after Kumagai and Oba) uses a static permittivity of 7.8 to 8.9 by axis. Of three sites it is on the one that is lowest at a charge of +1, by 0.24 and 0.32 eV in PBEsol. Its other charges were started only there, and on another site its levels may differ.", "Aligned by the mean electrostatic potential, HSE06's valence-band top lies 0.41 eV below r²SCAN+rVV10's, and its conduction-band bottom 0.37 eV above r²SCAN+rVV10's, whose gap is 3.67 eV with the supercell's settings. These values leave out spin–orbit coupling, which narrows the ground state's gap by 0.02 eV. Unless it is said below, a deep level stays put while those edges move, so its depth changes by that edge's shift.", "The level (+1/−1) takes more than one electron at once (negative U), and there the charge 0 lies 0.52 eV higher.", "At a charge of +1, it has 1 P at 1.99 Å, where O had 1 P at 1.52 Å, and one Sn atom has moved 0.8 Å away from the defect's site. At a charge of −1, it has 1 Sn at 2.45 Å, 1 F at 2.73 Å, 1 P at 2.92 Å and 2 O at 2.96 Å, where O had 1 P at 1.52 Å, 1 Sn at 2.20 Å and 2 O at 2.79 to 2.93 Å, and lies 1.1 Å off the site, and one F atom has moved 1.1 Å away from the defect's site.", "Cl₂, F₂ and O₂ are taken as no richer than at 1000 K and 1 bar, and all else is at 0 K. With the Fermi level less than 0.49 eV above the valence-band top its energy is below zero, so it would form until it had pushed the Fermi level back. The supercell's shape and volume were held, and the strain around this Cl reaches its images, so the formation energies may be too high or too low.", "Only the nearest neighbours are listed, so longer bonds may be left out. HSE06 often makes so wide a gap too narrow, by a few tenths of an eV or, in the widest, by over 2 eV, so levels may lie further from one edge or both than is given, and one just inside the true gap may be missed. The edges' error also passes into the formation energies of charged states, and of those with a shallow or localised carrier."]}, "run_times": {"this_property": ["Our DFT code, r²SCAN single point (24 atoms, 24 k-points): 14 s on 4 vCPUs (AMD EPYC).", "Our DFT code, r²SCAN single point (24 atoms, 112 k-points): 11 s on 16 vCPUs (AMD EPYC).", "Our DFT code, r²SCAN single point with band energies, 3 runs (24 atoms): from 7 s (24 k-points, bands at 24 k-points) to 13 s (56 k-points, bands at 4 k-points) on 16 vCPUs (AMD EPYC), summing to 33 s.", "Our DFT code, HSE06 single point with band energies (24 atoms, 18 k-points, bands at 1 k-point): 2.1 min on 16 vCPUs (AMD EPYC).", "Our DFT code, r²SCAN DFPT Γ-point phonons, permittivity and Born charges with their ground state (24 atoms, 24 k-points, further k-points of its own for the field's response): 65 s on 16 vCPUs (AMD EPYC).", "pydefect, finite-size charge corrections, 11 runs: 2 to 3 s each on 4 vCPUs (AMD EPYC), summing to 29 s.", "Its runs, timed or not, include those on the perfect crystal, and any on an element, but not those behind its hull of competing phases."]}}